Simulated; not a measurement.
{"step": "Si2H6* → 2 SiH3*", "face": "PtSi(011)", "about": "Part of a network of reactions for the thermal atomic layer deposition of PtSi on itself. The slab was cut from the crystal at rev-vdW-DF2's lattice (a = 5.657, b = 3.626, c = 5.967 Å), and is 8.2 Å thick, with its lowest 50% of atoms held and Si outermost. In rev-vdW-DF2 it had the lowest surface energy of 37 endings of 9 low-index faces that aren't polar, each in its smallest cell, at chemical potentials midway between those of the film's equilibria with its two neighbouring solids. In rev-vdW-DF2's tests of this slab with Cl, CO and an adatom, a finer k-mesh than the energies' moved an energy of adsorption by up to 0.02 eV (1.4%), and more held layers by 0.11 eV (9.7%), where the percentages are of those energies' mean size.", "method": "Plane-wave PAW DFT in our DFT code. rev-vdW-DF2 made the structures and vibrations, from starts that learned potentials proposed, and r²SCAN+rVV10, optB88-vdW and RPBE are single points on those structures. optB88-vdW is close kin to rev-vdW-DF2, so their agreement shows little, and RPBE has no dispersion, so it binds large fragments too weakly. A star marks what is adsorbed. Each fragment is alone in its cell on a clean face, where a film that grows is crowded and rough. Energies are electronic, with no zero-point energy unless they say so. The slab is Pt48Si48, with its lowest 48 atoms held, in a cell of 1.58 nm² by 25 Å, with a dipole correction. Its k-mesh is 2×2 shifted for structures and 2×2 shifted for energies, which are extrapolated from a Gaussian smearing of 0.2 eV. Each energy had a search for lower electronic states. rev-vdW-DF2's also tested for a magnet, and the other methods have spin only where it found one. Wavenumbers are with the slab held still, so by the reduced mass the stretch of a bond to one of its atoms is too low, by up to about half where that atom is much the lighter. Reactants and products are each at their lowest found, and apart, from runs that aren't among those timed here. For a metal complex that any cycle doses, a whole silane, H2, O2, O3 and N2O, that is only among the forms in which it lands from the gas. Free molecules and solids were relaxed in rev-vdW-DF2 too, in cells and meshes of their own, and each method has one cutoff for them and the slab. Atoms count as bonded within 1.22 times the sum of their covalent radii plus 0.1 Å, and hollows of different stacking aren't told apart.", "search": "The learned potential PET-MAD began 18 scans and 40 guesses with the bonds half made, and refined the lowest, which it also tried at 24 other places. Another learned potential climbed from 32 copies of the lowest tops. DFT tried 3 of the lowest paths, and a lower one may exist. Moves between sites and conformers are taken to be faster than the step. One calculator jumped between all these structures, which is the likely cause of any warning on its trajectory's energy.", "known_errors": ["Against 15 barriers of small molecules on Ru, Rh, Ir and NiAl, derived from measurements (three are those of functionals that match molecular beams, one of them RPBE), the mean absolute error was 0.41 eV (46% of the mean size) in rev-vdW-DF2, 0.50 (55%) in r²SCAN+rVV10, 0.35 (39%) in optB88-vdW and 0.16 (18%) in RPBE. On average rev-vdW-DF2 put the 7 from the gas 0.56 eV (77%) too low, the 5 splittings on the surface 0.29 eV (31%) too low and the 3 recombinations 0.28 eV (22%) too high. In rev-vdW-DF2, 29 differences between them of over 0.2 eV (0.87 on average) were 58% off, and 86% had the right sign. So rev-vdW-DF2 missed our pass mark (0.2 eV and 25%, with differences under 50% off and 85% right in sign). RPBE met it. Trends between faces are barely tested. No measured case had a halogen, a precursor or a large ligand, or was on Mo or a silicide.", "A random 162 steps were searched again on PET-MAD alone, about three times as hard and from another seed. In rev-vdW-DF2 its top was over 0.1 eV lower (about 14% of a typical barrier) in 24, and that much higher in 11. Only 10 of the lower ones were converged saddles that lead to the products, and those were at most 0.5 eV lower.", "As a test of the program alone, VASP made r²SCAN+rVV10 single points on the same structures for 1099 steps of smaller fragments without spin. Its barriers differed from our DFT code's by a mean 0.004 eV (0.6% of their mean size), and by at most 0.03."], "outcome": "The top is a saddle that was converged on DFT's forces, with a negative curvature along its mode. DFT relaxations from its two sides gave the structures before and after it. Those could stop at 0.05 eV/Å, so either may be a shelf and no true minimum.", "top_above_the_reactants_eV": {"rev-vdW-DF2": 0.55, "r²SCAN+rVV10": 0.48, "optB88-vdW": 0.64, "RPBE": 0.73, "range": "0.25 eV, 42% of their mean size (0.16 eV without RPBE)"}, "top_above_the_free_molecule_eV": {"rev-vdW-DF2": 0.2, "r²SCAN+rVV10": 0.11, "optB88-vdW": 0.2, "RPBE": 0.95, "range": "0.84 eV, 230% of their mean size (0.09 eV without RPBE)", "signs": "agree"}, "reaction_energy_eV": {"rev-vdW-DF2": -1.56, "r²SCAN+rVV10": -1.85, "optB88-vdW": -1.5, "RPBE": -1.53, "range": "0.35 eV, 22% of their mean size (0.35 eV without RPBE)", "signs": "agree"}, "rates": {"about": "By transition-state theory, at kT/h over the highest in free energy of the top and the two sides, with no tunnelling, diffusion or count of equivalent paths. Where two fragments meet, a constant is per site, and is to be multiplied by both coverages. The adsorbate's atoms vibrate harmonically on a rigid slab, with imaginary modes and those under 50 cm⁻¹ raised to that, which understates the entropy of what is loosely bound.", "°C": [200, 300, 400], "forward": {"rev-vdW-DF2_zero_point_change_to_the_top_eV": -0.04, "rev-vdW-DF2_prefactor_over_the_top_at_300_°C_per_s": "7.4e+11", "log10_rate_constant_per_s": {"rev-vdW-DF2": [6.4, 7.4, 8.1], "r²SCAN+rVV10": [7.2, 8.0, 8.6], "optB88-vdW": [5.4, 6.5, 7.4], "RPBE": [4.5, 5.8, 6.7], "range": [2.7, 2.2, 1.9], "range_without_RPBE": [1.8, 1.5, 1.2]}}, "backward": {"rev-vdW-DF2_zero_point_change_to_the_top_eV": -0.05, "rev-vdW-DF2_prefactor_over_the_top_at_300_°C_per_s": "4.0e+12", "log10_rate_constant_per_s": {"rev-vdW-DF2": [-9.4, -5.5, -2.8], "r²SCAN+rVV10": [-11.7, -7.5, -4.4], "optB88-vdW": [-9.8, -5.8, -3.1], "RPBE": [-11.0, -6.8, -3.9], "range": [2.3, 2.0, 1.6], "range_without_RPBE": [2.3, 2.0, 1.6]}}, "from_the_gas": {"about": "Of an ideal gas that is trapped at every collision, and then either leaves or takes this step, on 15 sites a nm².", "collisions_per_site_and_s_at_10_Pa": [10000.0, 9300.0, 8600.0], "log10_chance_per_collision": {"rev-vdW-DF2": [-5.2, -4.7, -4.3], "r²SCAN+rVV10": [-4.3, -3.9, -3.6], "optB88-vdW": [-5.3, -4.7, -4.3], "RPBE": [-13.2, -11.3, -9.9], "range": [8.9, 7.4, 6.3], "range_without_RPBE": [1.0, 0.8, 0.7]}}}, "in_rev-vdW-DF2": {"apart": {"Si2H6*": "no bond to the slab", "SiH3*": "Si to 1 Si"}, "along_the_path": {"before": {"eV_against_the_top_on_the_structures_mesh": -0.52, "parting_Si1–Si5_Å": 2.35, "bonded": "no bond to the slab"}, "top": {"eV_against_the_top_on_the_structures_mesh": 0.0, "parting_Si1–Si5_Å": 2.54, "bonded": "Si to 1 Si"}, "after": {"eV_against_the_top_on_the_structures_mesh": -1.64, "parting_Si1–Si5_Å": 3.93, "bonded": "Si to 1 Pt; Si to 1 Si"}}, "at_the_top": {"bonds_to_the_slab_Å": {"Si5–Si(s)": [2.56]}, "own_bonds_Å": {"Si1–H2": 1.49, "Si1–H3": 1.5, "Si1–H4": 1.49, "Si1–Si5": 2.54, "Si5–H6": 1.51, "Si5–H7": 1.5, "Si5–H8": 1.5}, "bader_charge_e": 0.14, "bader_charges_e": {"Si1": 2.0, "H2": -0.64, "H3": -0.63, "H4": -0.64, "Si5": 1.88, "H6": -0.59, "H7": -0.62, "H8": -0.62}, "work_function_eV": {"clean": 5.07, "with_it": 4.8}, "largest_move_of_a_slab_atom_Å": 0.1, "wavenumbers_cm-1": "207i 45 53 67 116 142 241 255 358 383 469 509 754 814 843 878 900 914 1981 2095 2110 2127 2164 2188", "structure_Å": "Si1 0.00 0.00 2.52; H2 -0.35 -1.41 2.19; H3 -0.09 0.24 4.00; H4 1.35 0.38 2.03; Si5 -1.99 1.56 2.21; H6 -3.07 2.25 1.42; H7 -1.25 2.65 2.92; H8 -2.70 0.64 3.16; Si(s) -1.18 0.80 -0.10"}}, "notes": ["Si2H6* is taken as it lands from the gas, with no full bond from its Si to the slab. A form with one may be much lower, and may be the one in which it lands on another face.", "In RPBE the reactant lies above the free molecule at this structure, so that method's rates here mean little."], "run_times": ["a search for a fragment's poses with the learned potential PET-MAD (104 atoms): 205 s on 16 vCPUs (AMD EPYC).", "a search for a step's saddles with the learned potential PET-MAD (104 atoms): 1,888 s on 16 vCPUs (AMD EPYC).", "rev-vdW-DF2 search for a saddle and its ends in our DFT code, with the learned potential PET-MAD choosing the steps, 2 runs (104 atoms): 1,097 to 2,377 s each on 16 vCPUs (Intel Xeon).", "rev-vdW-DF2 relaxation of a slab in our DFT code (96 atoms): 43 s on 16 vCPUs (AMD EPYC).", "rev-vdW-DF2 single point on a slab in our DFT code, with a search for lower electronic states, 3 runs (96 to 104 atoms): 25 to 295 s each on 16 vCPUs (AMD EPYC).", "r²SCAN+rVV10 single point on a slab in our DFT code, with a search for lower electronic states, 2 runs (96 to 104 atoms): 137 to 288 s each on 16 vCPUs (AMD EPYC, Intel Xeon).", "optB88-vdW single point on a slab in our DFT code, with a search for lower electronic states, 2 runs (96 to 104 atoms): 42 to 108 s each on 16 vCPUs (AMD EPYC, Intel Xeon).", "RPBE single point on a slab in our DFT code, with a search for lower electronic states, 2 runs (96 to 104 atoms): 24 to 25 s each on 16 vCPUs (AMD EPYC).", "searches for saddles and their ends with a learned potential, and not DFT (104 atoms): 17 s on one shared H100.", "rev-vdW-DF2 force constants of an adsorbate by finite differences in our DFT code, 2 runs (104 atoms): 460 to 789 s each on 16 vCPUs (AMD EPYC, Intel Xeon)."]}